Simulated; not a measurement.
{"formula": "Sr2Cu3Ga5", "space_group": "P-4m2", "property": "optical response and colour of a metal", "method": {"name": "r²SCAN", "program": "dft", "known_error": "In our tests on 21 metals, its reflectance near 633 nm missed the measured one by 4 percentage points in the median, but by 19 to 28 in copper, TiN and AuAl₂, and in an earlier test by 38 in VN."}, "notes": ["The spectrum is that of independent particles, without local fields or spin–orbit coupling. The free electrons' damping isn't calculated, but taken as 0.1 eV. The transitions between bands are smeared by 0.1 eV, and their lifetimes, which would smooth peaks and dips, are left out.", "A reflectance is a flat surface's at normal incidence, and the colour is that of its mirror reflection in daylight. They and ε are means over polarisations. The film is free-standing and has that mean ε, and the sunlight is AM1.5G. The sphere is far smaller than the wavelength, and a value for a range is a mean over photon energy.", "r²SCAN puts the filled d bands of Cu too high, so any transitions from them begin too low, in a true metal by some tenths of an eV.", "The lowest plasmon is taken as the first energy at which ε₁ rises through zero with an ε₂ under 2, or under 5 if that zero is sharp. The strongest peak of energy loss can lie far higher. Over 8 eV ε₁ often grazes zero, so the plasmon can be many eV wide, and another zero could have counted. Its energy hasn't been tested against measurement."], "structure": {"cell": {"a": 4.355, "c": 10.206}, "sites": [["Sr", "2g", 0, 0.5, 0.2405], ["Cu", "1a", 0, 0, 0], ["Cu", "2g", 0, 0.5, 0.8899], ["Ga", "1b", 0.5, 0.5, 0], ["Ga", "1c", 0.5, 0.5, 0.5], ["Ga", "1d", 0, 0, 0.5], ["Ga", "2g", 0, 0.5, 0.65]], "relaxed_in": "r²SCAN", "starting_structure": "a calculated one from the Alexandria database"}, "values": {"unscreened_plasma_energy_of_free_electrons_eV": 4.91, "least_unscreened_plasma_energy_over_polarisations_eV": 2.37, "polarisation_of_plasmon_and_onset": "across c", "lowest_plasmon_eV": 12.53, "interband_onset_eV": null, "reflectance_percent": {"450 nm": 58, "550 nm": 62, "633 nm": 65, "650 nm": 66}, "permittivity_at_633_nm": {"ε1": -10, "ε2": 22}, "interband_ε2": {"0.5 eV": 36, "0.75 eV": 36, "1 eV": 43, "1.25 eV": 32, "1.5 eV": 28, "2 eV": 21, "3 eV": 12, "5 eV": 6.0}, "plasmonic_quality_−ε1/ε2_at_633_nm": 0.45, "colour_CIELAB": {"L*": 83, "a*": 0, "b*": 3, "C*": 3}, "sunlight_absorbed_by_an_opaque_piece_percent": 35, "daylight_through_a_10_nm_film_percent": 21, "width_of_hyperbolic_range_eV": 0.0, "absorption_of_a_small_sphere_in_water_um2_per_um3": {"400 to 700 nm": 16, "700 to 1350 nm": 4.4}, "mean_interband_ε2_from_800_to_2500_nm": 35}, "ground_state": {"method": "r²SCAN", "program": "dft", "energy_above_hull_meV_per_atom": 77, "magnetic_order": "none"}, "notes_on_the_results": {"notes": ["The free electrons' plasma energy is 4.91 eV (5.8 across c and 2.4 along c). The plasmon is given for light polarised across c, where the crystal conducts best. That polarisation's ε₁ first rises through zero at 1.39 eV, but with an ε₂ of 19 that is too damped to count as a plasmon. The lowest zero that is sharp, or has little loss, is the plasmon at 12.53 eV.", "Up to 8 eV, the mean ε₂ of the transitions between bands has a local peak of 46 at 0.9 eV. For light polarised across c, the ε₂ of the transitions between bands is already over 1 at 0.3 eV, the lowest energy that is looked at, so no onset is given. A clear window, in which it stays under 1 just above the plasmon, is looked for only where the plasmon lies under 5 eV.", "At 633 nm, depending on the polarisation, it reflects 67% across c and 59% along c, a contrast of 8 points.", "The absorption of a small sphere of it in water has no strong, clear peak between 0.5 and 5 eV, but rises to 90 μm² per μm³ by 5 eV. The sphere's plasmon needs ε₁ near −3.5 and a small ε₂.", "From 0.3 eV, the lowest energy that is looked at, to 1.16 eV, ε₁ is negative for one polarisation and positive for another, and that is the widest of several such stretches. But to count as hyperbolic it has to be larger in size than ε₂ in both, and no such range is 0.05 eV wide. Within that stretch it comes nearest at 0.76 eV, where ε is −37 + 40i across c and 40 + 45i along c.", "The remaining notes are on the crystal's structure and ground state.", "Another structure of this formula, one from Alexandria in space group Ibam, lies 39 meV per atom below the crystal."]}, "run_times": {"this_property": ["r²SCAN single point with independent-particle optics (10 atoms, 294 k-points, 147-point k-mesh for the optics, 140 bands, k·p interpolation between the k-points): 2.0 min on 4 vCPUs (Intel Xeon)."]}}